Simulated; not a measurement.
{"formula": "MgCoRuO6", "space_group": "P-31c", "property": "relaxed structure and formation energy", "method": {"name": "r²SCAN+U (U = 2.3 eV on Co)", "program": "dft", "known_error": "On oxides and halides with a U in our tests, it missed measured formation enthalpies by 0.03 eV per atom and volumes by 1% on average. Its competing phases and elements may have used any of our builds. Put on one zero, their energies agreed within 0.13 meV per atom in nine of ten, but about one magnetic run in fifty ended in another state."}, "notes": ["A learned potential took the relaxation's first steps, and DFT finished it. No distortion of lower symmetry was looked for, except any that an order of spins or orbitals brings, so the crystal may be unstable against one.", "The hull is built from a list of measured and predicted phases of these elements, in the same method. Most of those were relaxed by a learned potential and then loosely by DFT, which in a few left the potential's cell as it was.", "The energies of the metals with a U, and of O₂, F₂ and Cl₂, each have a shift that is fitted to measured formation enthalpies.", "The states at the Fermi level are averaged over about 0.1 eV.", "The formation energy is relative to hcp Mg, Co's fitted energy, hcp Ru and O₂'s fitted energy.", "Our list of phases has no other structure of this formula, so none was compared.", "The calculation leaves out spin–orbit coupling, which is strong on Ru, and can change or remove the moments, and with them the order and any gap.", "r²SCAN+U can choose the wrong magnetic order, or give one to a crystal that really has none."], "caution": "Some of these results are doubtful; see the notes after them.", "structure": {"cell": {"a": 4.884, "c": 8.828}, "sites": [["Mg", "2b", 0, 0, 0], ["Co", "2c", "1/3", "2/3", 0.25], ["Ru", "2d", "2/3", "1/3", 0.25], ["O", "12i", 0.0017, 0.3569, 0.1339]], "relaxed_in": "r²SCAN+U (U = 2.3 eV on Co)", "before_relaxation": {"source": "a calculated one from the Alexandria database", "space_group": "P-31c", "cell": {"a": 4.943, "c": 8.962}, "sites": [["Mg", "2b", 0, 0, 0], ["Co", "2c", "1/3", "2/3", 0.25], ["Ru", "2d", "2/3", "1/3", 0.25], ["O", "12i", 0.004, 0.3587, 0.134]]}}, "values": {"formation_energy_eV_per_atom": -1.385, "energy_above_hull_meV_per_atom": 122, "band_gap_eV": 0.0, "states_at_fermi_level_per_eV_per_atom": 0.27, "unenhanced_sommerfeld_coefficient_mJ_per_K2_per_mol_of_atoms": 0.63, "density_g_per_cm3": 5.1, "volume_Å3_per_atom": 10.13, "magnetic_order": "ferromagnetic", "kind_of_order_is_decided_in_this_method": true, "net_moment_μB_per_formula_unit": 1.0, "dimensions_of_bonding": 3, "is_polar": false, "nearest_neighbours_Å": {"Co–O": 1.87, "Ru–O": 1.89, "Mg–O": 2.1}, "neighbours": {"Mg": "6 O at 2.10 Å [MgO₆ octahedron]", "Co": "6 O at 1.87 Å [CoO₆ octahedron, angles 83 to 93°]", "Ru": "6 O at 1.89 Å [RuO₆ octahedron, angles 83 to 93°]", "O": "1 Co at 1.87 Å, 1 Ru at 1.89 Å and 1 Mg at 2.10 Å"}, "shortest_distances_of_other_pairs_Å": {"Co–Ru": 2.82, "Mg–Co": 3.58, "Mg–Ru": 3.58}, "lowest_mixture_of_other_formulas": [{"formula": "MgRu2O6", "space_group": "P4_2/mnm", "share_of_atoms": 0.5, "formation_energy_eV_per_atom": -1.628, "structure_is_from": "OQMD"}, {"formula": "MgCo2O4", "space_group": "Fd-3m", "share_of_atoms": 0.389, "formation_energy_eV_per_atom": -1.78, "structure_is_from": "the Materials Project"}, {"formula": "O2", "share_of_atoms": 0.111}], "energy_above_that_mixture_meV_per_atom": 122}, "notes_on_the_results": {"notes": ["Through its 6 O, Mg shares corners with 6 Co and 6 Ru. Through its 6 O, Co shares edges with 3 Ru, and corners with 6 Mg. Through its 6 O, Ru shares edges with 3 Co, and corners with 6 Mg.", "The Ru ions lie on a symmetry axis and, by a rough count from the net moment, may have their d level partly filled. Uniform strains that split it led to no clearly lower state, but no run started from a Jahn–Teller distortion that alternates from ion to ion. So r²SCAN+U could have missed a gap that needs such a distortion, or an order of the orbitals or charges.", "Occupations of the d shells' natural orbitals, out of 1 for each spin, with U = 2.3 eV on Co: Co, majority 0.98 × 2, 0.97, 0.36 × 2 and minority 0.96 × 2, 0.94, 0.36 × 2.", "It has no gap, as the valence and conduction bands overlap, by at least 0.21 eV.", "The crystal comes out as a metal with its U, which suits insulators: a U favours moments, and an order of charges or orbitals that would open a gap can be missed."]}, "run_times": {"relaxation_and_ground_state": ["The learned potential PET-OMat, first guess at the structure, which DFT may not use (18 atoms): 10 s on 4 vCPUs (AMD EPYC).", "r²SCAN+U single point, 19 runs (18 atoms): from 9 s (196 k-points, light settings) to 42 s (196 k-points, spin-polarised, light settings) on 4 vCPUs (AMD EPYC), summing to 7.3 min.", "r²SCAN+U single point, 24 runs (spin-polarised): from 8 s (18 atoms, 196 k-points, light settings) to 1.8 min (36 atoms, 128 k-points) on 16 vCPUs (AMD EPYC), summing to 12 min.", "r²SCAN+U search for the lowest filling of the orbitals, 2 runs (18 atoms, 18 k-points, spin-polarised, light settings): 2.0 to 5.8 min each on 4 vCPUs (AMD EPYC).", "r²SCAN+U relaxation, 16 runs (spin-polarised): from 22 s (18 atoms, 320 k-points, 5 steps) to 8.4 min (72 atoms, 60 k-points, 13 steps) on 16 vCPUs (AMD EPYC), summing to 37 min.", "r²SCAN+U single point with band energies, 5 runs (18 atoms, 600 k-points, spin-polarised): from 20 s (bands at 6 k-points) to 38 s (bands at 473 k-points) on 16 vCPUs (AMD EPYC), summing to 2.3 min.", "Together these used 15 vCPU-hours."]}}